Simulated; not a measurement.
{"formula": "Y2Ru2Si2C", "space_group": "C2/m", "property": "Bader charges", "method": {"name": "r²SCAN, with Bader's analysis of the density", "program": "our DFT code", "known_error": "In our tests on over 100 crystals, our DFT code's and VASP's mean charges of an element differed by 0.01 e in the median, and by about 0.3 e at most, in perchlorates, where our DFT code's match a calculation with all the electrons."}, "notes": ["A Bader charge is not an oxidation state: in a salt it's usually smaller, and in an alloy it also counts how the atoms share the space.", "Our own script averages the atoms' charges, and gives any maximum of the density on a bond between two like atoms of a non-metal or metalloid to those atoms.", "Electrons between the atoms, as in an electride, count as an atom's unless the density has a maximum there."], "values": {"mean_charges_e": {"Y": 1.73, "Ru": -0.82, "Si": -0.29, "C": -1.24}, "mean_basin_volumes_Å3": {"Y": 14.9, "Ru": 19.6, "Si": 17.9, "C": 12.6}}, "structure": {"cell": {"a": 10.899, "b": 4.033, "c": 6.868, "beta": 128.9}, "sites": [["Y", "4i", 0.4371, 0, 0.1711], ["Ru", "4i", 0.2048, 0, 0.3085], ["Si", "4i", 0.1545, 0, 0.6058], ["C", "2a", 0, 0, 0]], "relaxed_in": "r²SCAN", "starting_structure": "a calculated one, made by putting other elements into a structure from the Materials Project or the Crystallography Open Database and relaxing it with the learned potential PET-OMat"}, "ground_state": {"method": "r²SCAN", "program": "our DFT code", "energy_above_hull_meV_per_atom": 0, "magnetic_order": "none"}, "run_times": {"this_property": ["Our DFT code, r²SCAN single point with Bader charges (7 atoms, 720 k-points): 29 s on 4 vCPUs (AMD EPYC)."]}}